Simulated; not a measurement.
{"formula": "UOs3B2", "space_group": "P6/mmm", "property": "Bader charges", "method": {"name": "r²SCAN, with Bader's analysis of the density", "program": "our DFT code", "known_error": "In our tests on over 100 crystals, our DFT code's and VASP's mean charges of an element differed by 0.01 e in the median, and by about 0.3 e at most, in perchlorates, where our DFT code's match a calculation with all the electrons."}, "notes": ["A Bader charge is not an oxidation state: in a salt it's usually smaller, and in an alloy it also counts how the atoms share the space.", "Our own script averages the atoms' charges, and gives any maximum of the density on a bond between two like atoms of a non-metal or metalloid to those atoms.", "Electrons between the atoms, as in an electride, count as an atom's unless the density has a maximum there.", "The values leave out spin–orbit coupling.", "The remaining notes are on the crystal's structure and ground state.", "A partly filled 5f shell has several states in r²SCAN, and a calculation can end in one that is up to 0.1 eV per atom above the lowest, with another gap and another ranking of the magnetic orders. In our tests, r²SCAN's volumes for metals with moments on uranium ran from 4% too small to 7% too large.", "DFT can miss strong correlation in the 5f bands of uranium, so the real states at the Fermi level may be quite different.", "r²SCAN can give a metal moments that are too large, or that the real one lacks, and can choose the wrong order."], "caution": "The crystal's structure or ground state is in some doubt; see the notes after the results.", "values": {"mean_charges_e": {"U": 1.47, "Os": -0.34, "B": -0.23}, "mean_basin_volumes_Å3": {"U": 17.9, "Os": 15.7, "B": 7.0}}, "structure": {"cell": {"a": 5.529, "c": 2.984}, "sites": [["U", "1a", 0, 0, 0], ["Os", "3g", 0.5, 0, 0.5], ["B", "2c", "1/3", "2/3", 0]], "relaxed_in": "r²SCAN", "starting_structure": "a measured one from the Crystallography Open Database"}, "ground_state": {"method": "r²SCAN", "program": "our DFT code", "energy_above_hull_meV_per_atom": 0, "magnetic_order": "antiferromagnetic"}, "notes_on_the_results": {"notes": ["The remaining notes are on the crystal's structure and ground state.", "The ground state's moments on uranium are the spins alone, without the orbital moments that spin–orbit coupling brings. The real moments on uranium, and their order, may be quite different, and in many such metals they vanish."]}, "run_times": {"this_property": ["Our DFT code, r²SCAN single point with Bader charges (12 atoms, 850 k-points, spin-polarised): 83 s on 16 vCPUs (AMD EPYC)."]}}